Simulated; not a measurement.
{"formula": "Pd3Ag4Bi", "space_group": "I4/mmm", "property": "optical response and colour of a metal", "method": {"name": "r²SCAN", "program": "dft", "known_error": "In our tests on 21 metals, its reflectance near 633 nm missed the measured one by 4 percentage points in the median, but by 19 to 28 in copper, TiN and AuAl₂, and in an earlier test by 38 in VN."}, "notes": ["The spectrum is that of independent particles, without local fields or spin–orbit coupling. The free electrons' damping isn't calculated, but taken as 0.1 eV. The transitions between bands are smeared by 0.1 eV, and their lifetimes, which would smooth peaks and dips, are left out.", "A reflectance is a flat surface's at normal incidence, and the colour is that of its mirror reflection in daylight. They and ε are means over polarisations. The film is free-standing and has that mean ε, and the sunlight is AM1.5G. The sphere is far smaller than the wavelength, and a value for a range is a mean over photon energy.", "r²SCAN puts the filled d bands of Ag too high, so any transitions from them begin too low, in a true metal by some tenths of an eV.", "The lowest plasmon is taken as the first energy at which ε₁ rises through zero with an ε₂ under 2, or under 5 if that zero is sharp."], "values": {"unscreened_plasma_energy_of_free_electrons_eV": 5.3, "least_unscreened_plasma_energy_over_polarisations_eV": 4.68, "polarisation_of_plasmon_and_onset": "across c", "lowest_plasmon_eV": null, "interband_onset_eV": null, "reflectance_percent": {"450 nm": 57, "550 nm": 61, "633 nm": 65, "650 nm": 66}, "permittivity_at_633_nm": {"ε1": -9.7, "ε2": 16}, "interband_ε2": {"0.5 eV": 111, "0.75 eV": 51, "1 eV": 31, "1.25 eV": 26, "1.5 eV": 22, "2 eV": 16, "3 eV": 9.6, "5 eV": 4.1}, "plasmonic_quality_−ε1/ε2_at_633_nm": 0.6, "colour_CIELAB": {"L*": 83, "a*": 0, "b*": 4, "C*": 4}, "sunlight_absorbed_by_an_opaque_piece_percent": 32, "daylight_through_a_10_nm_film_percent": 27, "width_of_hyperbolic_range_eV": 0.0, "absorption_of_a_small_sphere_in_water_um2_per_um3": {"400 to 700 nm": 20, "700 to 1350 nm": 4.4}, "mean_interband_ε2_from_800_to_2500_nm": 42}, "structure": {"cell": {"a": 4.084, "c": 16.879}, "sites": [["Pd", "2a", 0, 0, 0], ["Pd", "4e", 0, 0, 0.2499], ["Ag", "8g", 0, 0.5, 0.1355], ["Bi", "2b", 0, 0, 0.5]], "relaxed_in": "r²SCAN", "starting_structure": "a calculated one from the Alexandria database"}, "ground_state": {"method": "r²SCAN", "program": "dft", "energy_above_hull_meV_per_atom": 91, "magnetic_order": "none"}, "notes_on_the_results": {"notes": ["The free electrons' plasma energy is 5.30 eV (5.6 across c and 4.7 along c). The plasmon is given for light polarised across c, where the crystal conducts best. That polarisation's ε₁ first rises through zero at 8.10 eV, but with an ε₂ of 2.5 that is too damped to count as a plasmon. With such a loss a zero counts only if its width is under a fifth of its energy, and this one's width is 6.27 eV. That polarisation has no plasmon up to 24 eV.", "For light polarised across c, the ε₂ of the transitions between bands is already over 1 at 0.3 eV, the lowest energy that is looked at, so no onset is given.", "The absorption of a small sphere of it in water has no strong, clear peak between 0.5 and 5 eV, but rises to 94 μm² per μm³ by 5 eV. The sphere's plasmon needs ε₁ near −3.5 and a small ε₂.", "From 6.59 eV to 7.54 eV, ε₁ is negative for one polarisation and positive for another. But to count as hyperbolic it has to be larger in size than ε₂ in both, and no such range is 0.05 eV wide. Within that stretch it comes nearest at 7.09 eV, where ε is −0.28 + 3.4i across c and 0.29 + 3.5i along c."]}, "run_times": {"this_property": ["r²SCAN single point with independent-particle optics (8 atoms, 512 k-points, 131 bands, k·p interpolation between the k-points): 93 s on 4 vCPUs (AMD EPYC)."]}}